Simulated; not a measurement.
{"step": "a step that breaks Si4–H290, O155–H292 and Hf266–Cl291 and forms Si4–Cl291 and H290–H292, which the search gave in place of Si–H + HCl → Si–Cl + H₂", "site": "a dangling bond on Si, backed by two Ge and one O", "place": "0.4 Å into the Si₀.₇₅Ge₀.₂₅ from interface 4, the lower (001) face of Si₀.₇₅Ge₀.₂₅ under SiO₂", "stack": "HfO₂/SiO₂ on Si₀.₇₅Ge₀.₂₅(001)", "model": "The clean cell has 289 atoms and is 10.9 × 10.9 Å in the plane. It repeats 16 Å of Si₀.₇₅Ge₀.₂₅, 6 Å of amorphous SiO₂, 10 Å of amorphous HfO₂ and 6 Å of amorphous SiO₂, with no vacuum. The cell is a periodic stack of 16 Å of Si₀.₇₅Ge₀.₂₅(001), at Si's r²SCAN lattice in the plane, and 10 Å of amorphous HfO₂, of about 9.5 g/cm³, with 6 Å of amorphous SiO₂ between them on each side. The alloy is ordered, and its outermost plane on each face is all Si. The channel's two faces have 24 Si–O and 4 Si–H bonds, and 2 Si–Si between their own atoms. The film has just enough oxygen to close every shell. The learned potentials NEP89 and PET-MAD melted the film and cooled it over about 160 ps, with restraints that kept the faces' chosen bonds, the layers and a small dipole, and kept it from crystallising. It was chosen from several such quenches for a clean gap and a weak field in the channel, in r²SCAN, as HfO₂/SiO₂ on Si(001), whose elements were then changed. r²SCAN made and undid 12 defects in it, to let it settle, and relaxed its atoms and its period. A real interface has many local structures, and this is only one model.", "method": "Plane-wave PAW DFT in our DFT code, with waves that fade out about a cutoff of 510 eV and end at 561, the one k-point (¼, ¼, ¼) and 0.01 eV of Gaussian smearing. A model of springs sketched routes for this step, with its possible partners and the sides from which they meet. PET-MAD and another learned potential followed those, and proposed 7 routes. The meta-GGA r²SCAN took a single point at each one's top, and relaxed the ends of each, with all atoms free in a fixed lattice. It ran a climbing-image nudged elastic band of five inner images on 3 of them, and the one with about the lowest top is given, with a preference for the named bonds and for low ends. The screened hybrid HSE06 then relaxed that route's ends and band again. The values in the double range-separated hybrid HISS are single points on HSE06's structures. The values in r²SCAN+rVV10 and the GGA RPBE are single points on r²SCAN's structures. The periodic images of each stage's fitted dipole are removed by this study's own model of layered dielectrics. Every functional's start, top and end were solved with a search for lower electronic states. This is one step at one site of one model, and another mechanism can be lower. The energies have no vibrations, tunnelling or temperature.", "known_errors": "Against 10 measured activation energies of H₂'s reaction with dangling bonds and of the H's loss, with zero-point terms, HSE06 was 0.35 eV off on average (16% of their size). That missed our marks, but beat predicting no change between like cases. The others' mean misses were: HISS 0.36 eV (17%), r²SCAN 0.39 eV (18%). At the Si and Ge of a channel, its barriers counted from H₂ in the gas were on average 0.33 eV too low (21%), and its energies to free an H atom 0.48 eV too high (18%). Some of the measured barriers count from H₂ dissolved in the oxide, which could move that first error by 0.1 eV (6%) either way. Those are all in Si, SiGe, SiC or SiO₂, and no other material's, passivant's or step's energy was checked. In 162 cases drawn at random, a wider search from another seed found a top over 0.1 eV lower in r²SCAN for 11, by up to 1.05 eV (65% of its barrier). In 124 cases, VASP's r²SCAN barrier on the same structures differed by 0.01 eV on average (0.9%). A site alone was relaxed once from the clean stack's structure, with no search for lower forms. ", "notes": ["The path was begun for the named step, so a more direct one between these ends can be much lower.", "In HSE06 and r²SCAN the step between the relaxed ends differs from its name, as O155–H292 also breaks and Cl291–H292 is parted at both ends.", "In r²SCAN another route's end, with the products placed otherwise, lies 0.34 eV under this one's, so the barrier from there is that much higher."], "conventions": "The reaction energy is the end's less the start's. Each is this route's own local minimum, with the reactants or the products side by side, and their lowest form can lie well under it. Atoms keep their numbers in the clean stack, but for added ones and the site's own H, which follow those, and z runs across the layers. Each near atom is given in one periodic image, so a bond may cross the cell's edge. An IAO charge is an atom's charge in our DFT code's intrinsic atomic orbitals.", "bonds_in_HSE06": {"broken": ["Si4–H290", "O155–H292", "Hf266–Cl291"], "formed": ["Si4–Cl291", "H290–H292"]}, "barrier_eV": {"HSE06": 2.3, "HISS": 2.48, "r²SCAN": 2.08, "r²SCAN+rVV10": 2.06, "RPBE": 1.88}, "reverse_barrier_eV": {"HSE06": 1.1, "HISS": 1.21, "r²SCAN": 0.96, "r²SCAN+rVV10": 0.92, "RPBE": 0.85}, "reaction_energy_eV": {"HSE06": 1.2, "HISS": 1.28, "r²SCAN": 1.13, "r²SCAN+rVV10": 1.14, "RPBE": 1.02}, "eV over the neutral passivated site alone and HCl in the gas": {"start": {"HSE06": -1.42, "HISS": -1.59, "r²SCAN": -1.63, "r²SCAN+rVV10": -1.94, "RPBE": -0.75}, "top": {"HSE06": 0.88, "HISS": 0.89, "r²SCAN": 0.45, "r²SCAN+rVV10": 0.12, "RPBE": 1.12}, "end": {"HSE06": -0.22, "HISS": -0.31, "r²SCAN": -0.5, "r²SCAN+rVV10": -0.8, "RPBE": 0.27}}, "eV over the neutral passivated site alone and H₂ in the gas": {"start": {"HSE06": -0.74, "HISS": -0.87, "r²SCAN": -0.73, "r²SCAN+rVV10": -0.86, "RPBE": -0.26}, "top": {"HSE06": 1.57, "HISS": 1.62, "r²SCAN": 1.35, "r²SCAN+rVV10": 1.2, "RPBE": 1.62}, "end": {"HSE06": 0.47, "HISS": 0.41, "r²SCAN": 0.39, "r²SCAN+rVV10": 0.29, "RPBE": 0.77}}, "reaction_energy_between_the_separated_parts_eV": {"HSE06": -0.69, "HISS": -0.72, "r²SCAN": -0.9, "r²SCAN+rVV10": -1.09, "RPBE": -0.5}, "agreement_of_the_functionals": {"spread_of_the_barrier": "0.60 eV, or 26% of HSE06's barrier", "all_give_the_reaction_energy_one_sign": true}, "paths": {"HSE06": {"distance_along_it_angstrom": [0.0, 1.34, 2.85, 4.17, 5.97, 6.97, 8.02], "uncorrected_energy_eV": [0.0, 1.24, 1.51, 2.22, 2.46, 1.47, 1.2], "lengths_angstrom": {"Si4–H290": [1.48, 1.48, 1.51, 2.17, 3.0, 3.05, 3.24], "Si4–Cl291": [3.78, 3.65, 3.83, 4.07, 3.14, 2.11, 2.06], "O155–H292": [0.97, 1.58, 3.04, 3.94, 4.82, 4.91, 5.15], "Hf266–Cl291": [2.41, 2.7, 2.74, 2.45, 2.62, 3.55, 4.16], "H290–H292": [3.01, 2.65, 1.4, 0.78, 0.74, 0.74, 0.74], "Cl291–H292": [2.48, 1.37, 1.32, 2.24, 2.55, 2.44, 2.89]}}, "r²SCAN": {"distance_along_it_angstrom": [0.0, 1.35, 2.86, 4.46, 6.07, 7.03, 8.03], "uncorrected_energy_eV": [0.0, 1.22, 1.45, 2.11, 2.23, 1.39, 1.12], "lengths_angstrom": {"Si4–H290": [1.48, 1.48, 1.52, 2.43, 3.02, 3.05, 3.25], "Si4–Cl291": [3.78, 3.68, 3.83, 4.08, 3.14, 2.13, 2.07], "O155–H292": [0.97, 1.61, 3.09, 4.08, 4.91, 4.98, 5.15], "Hf266–Cl291": [2.41, 2.7, 2.73, 2.44, 2.62, 3.5, 4.14], "H290–H292": [3.04, 2.55, 1.3, 0.76, 0.74, 0.74, 0.74], "Cl291–H292": [2.49, 1.37, 1.35, 2.33, 2.63, 2.52, 2.89]}}}, "hydrogen's_vibrations_in_r²SCAN": {"moving_atoms_with_all_others_held": ["H290", "H292"], "harmonic_modes_per_cm": {"start": [529, 632, 744, 991, 2215, 3519], "top": [210, 254, 304, 395, 460, 4391], "end": [185, 303, 320, 371, 605, 4462]}, "note": "The top's unstable mode needs atoms that are held here, so it isn't among these, and the top's zero-point term keeps a mode too many.", "zero_point_energy_to_add_eV": {"barrier": {"H": -0.162, "D": -0.115}, "reverse_barrier": {"H": -0.014, "D": -0.01}, "reaction_energy": {"H": -0.148, "D": -0.105}}}, "rates": {"about": "Estimates as (kT/h) exp(−barrier/kT), with any zero-point term above, and with no entropy or tunnelling. They are for atoms that already lie as at that end, so the supply of a reactant isn't in them. A barrier under 0.15 eV has none, nor has a path with no top between its ends, or an end that is held or that lies over a dip. The isotope ratio is from the harmonic partition functions of the modes above. An error of 0.1 eV is a factor of 18 at 125 °C, and of 6 at 400 °C.", "forward at 125 °C": {"log10_per_second": {"HSE06": -14.1, "HISS": -16.4, "r²SCAN": -11.4, "r²SCAN+rVV10": -11.1, "RPBE": -8.8}, "spread_in_decades": 7.6, "rate_over_that_with_D_for_every_moving_H": 2.1}, "forward at 400 °C": {"log10_per_second": {"HSE06": -2.9, "HISS": -4.2, "r²SCAN": -1.2, "r²SCAN+rVV10": -1.1, "RPBE": 0.3}, "spread_in_decades": 4.5, "rate_over_that_with_D_for_every_moving_H": 1.3}, "reverse at 125 °C": {"log10_per_second": {"HSE06": -0.8, "HISS": -2.2, "r²SCAN": 0.9, "r²SCAN+rVV10": 1.5, "RPBE": 2.3}, "spread_in_decades": 4.5, "rate_over_that_with_D_for_every_moving_H": 1.1}, "reverse at 400 °C": {"log10_per_second": {"HSE06": 5.0, "HISS": 4.2, "r²SCAN": 6.1, "r²SCAN+rVV10": 6.4, "RPBE": 6.9}, "spread_in_decades": 2.7, "rate_over_that_with_D_for_every_moving_H": 1.0}}, "electrons_in_HSE06": {"gap of Si₀.₇₅Ge₀.₂₅, eV": 0.91, "start": {"iao_charges": {"H290": -0.09, "Cl291": -0.41, "H292": 0.41, "Si4": 0.7}}, "top": {"iao_charges": {"H290": -0.04, "Cl291": -0.46, "H292": 0.04, "Si4": 0.9}, "localised orbitals over the valence edge of Si₀.₇₅Ge₀.₂₅": [{"eV": -3.1, "spin": "both", "filling": 1.0, "largest_shares": {"Cl291": 0.42}}, {"eV": -2.76, "spin": "both", "filling": 1.0, "largest_shares": {"Cl291": 0.28, "O155": 0.11}}, {"eV": 0.47, "spin": "both", "filling": 0.0, "largest_shares": {"Si4": 0.4, "Ge10": 0.08, "Ge15": 0.07}}]}, "end": {"iao_charges": {"H290": -0.02, "Cl291": -0.29, "H292": 0.01, "Si4": 0.89}}}, "ends_in_HSE06": {"start": [{"atom": "H290", "bonds_angstrom": {"Si4": 1.476}}, {"atom": "Cl291", "bonds_angstrom": {"Hf266": 2.411}}, {"atom": "H292", "bonds_angstrom": {"O155": 0.969}}, {"atom": "Si4", "bonds_angstrom": {"H290": 1.476, "O110": 1.662, "Ge10": 2.355, "Ge15": 2.358}, "bond_angles_degrees": [106.0, 107.4, 108.6, 109.6, 112.4, 112.5]}], "end": [{"atom": "H290", "bonds_angstrom": {"H292": 0.74}}, {"atom": "Cl291", "bonds_angstrom": {"Si4": 2.058}}, {"atom": "H292", "bonds_angstrom": {"H290": 0.74}}, {"atom": "Si4", "bonds_angstrom": {"O110": 1.61, "Cl291": 2.058, "Ge10": 2.343, "Ge15": 2.389}, "bond_angles_degrees": [102.8, 103.3, 106.1, 108.2, 112.3, 122.4]}]}, "near_atoms_in_HSE06_angstrom": {"start": {"H292": [-3.73, -1.1, -0.79], "H290": [-1.64, 0.5, 0.67], "Cl291": [-2.13, 0.42, -1.93], "O177": [1.75, -1.57, -1.27], "O115": [0.7, 2.59, 0.52], "O199": [0.88, 1.92, -1.99], "O108": [1.9, -1.32, 1.65], "Si4": [-2.35, -0.11, 1.8], "O117": [0.39, -3.08, 0.44], "Si7": [0.8, -2.48, 1.9], "Si185": [0.39, 3.07, -0.98], "Si257": [1.01, -2.99, -1.06], "O118": [3.37, 0.09, 0.13], "Ge15": [-0.83, -1.31, 3.15], "Si8": [3.08, -0.2, 1.72], "Si154": [3.26, -0.95, -1.14], "O152": [-1.21, 3.41, -1.01], "Si5": [1.11, 3.23, 1.98], "O110": [-3.46, -1.2, 1.21], "Si14": [2.11, 1.48, 3.13], "O192": [-0.83, -1.51, -3.95], "O134": [0.13, 0.9, -4.25], "Hf266": [-3.22, -0.94, -3.6], "O155": [-4.17, -1.57, -1.52], "O180": [4.22, -2.2, -0.77], "Ge10": [-3.59, 1.46, 3.04], "O145": [-2.7, -3.0, -3.52], "Si3": [-4.42, -2.41, 1.82], "O267": [-3.24, 2.97, -3.73], "O187": [-4.38, 0.82, -3.96], "O113": [-4.76, -3.29, 0.48], "Si203": [-5.19, -2.8, -1.0], "O184": [-4.99, -1.76, -4.14], "O157": [-5.06, -3.94, -2.1]}, "top, those over 0.1 Å from the start": {"H292": [0.0, 0.0, 0.0], "H290": [0.28, 0.24, 0.65], "Cl291": [-2.16, 0.35, -1.3], "Si4": [-2.47, -0.19, 1.78], "Ge15": [-0.79, -1.3, 3.06], "O110": [-3.55, -1.26, 1.31], "O192": [-0.8, -1.45, -3.78], "Hf266": [-3.34, -0.94, -3.26], "O155": [-4.25, -1.58, -1.62], "Ge10": [-3.6, 1.53, 2.95], "Si3": [-4.51, -2.52, 1.77], "O187": [-4.31, 0.84, -3.81]}, "end, those over 0.1 Å from the start": {"H292": [0.68, -0.11, -0.03], "H290": [0.47, 0.39, 0.48], "Cl291": [-2.07, 0.81, -0.06], "O177": [1.85, -1.58, -1.29], "O115": [0.69, 2.71, 0.52], "O108": [2.05, -1.41, 1.66], "Si4": [-2.46, -0.05, 1.77], "Ge15": [-0.8, -1.22, 3.02], "Si154": [3.36, -0.92, -1.16], "O152": [-1.19, 3.49, -1.08], "O110": [-3.53, -1.2, 1.41], "O192": [-0.9, -1.44, -3.77], "Hf266": [-3.36, -1.07, -3.54], "O155": [-4.0, -1.48, -1.69], "O180": [4.4, -2.1, -0.82], "O145": [-2.68, -3.07, -3.6], "O267": [-3.17, 3.0, -3.64], "O187": [-4.19, 0.82, -3.82], "O113": [-4.62, -3.23, 0.39], "Si203": [-4.98, -2.64, -1.09], "O184": [-5.01, -1.81, -4.26], "O157": [-4.97, -3.87, -2.13]}}, "other_routes_in_r²SCAN": ["Its top lies 0.00 eV over the given one's, and in it O155–H292 also breaks and Cl291–H292 doesn't change as named.", "Its top lies 0.08 eV over the given one's, and in it O155–H292 also breaks, Cl291–H292 doesn't change as named and Si4–Cl291 doesn't change as named."], "run_times": ["r²SCAN relaxation in our DFT code (289 atoms): 197 s on 16 vCPUs (AMD EPYC).", "r²SCAN single point with a search for lower states in our DFT code (289 atoms): 242 s on 32 vCPUs (AMD EPYC).", "sketches of the reaction's routes from a model of springs: 4 s on 2 vCPUs (AMD EPYC).", "searches for saddles and their ends with a learned potential, and not DFT (291 atoms): 97 s on one shared H100.", "r²SCAN single point in our DFT code, 7 runs (291 atoms): 71 to 593 s each on 16 vCPUs (AMD EPYC, AMD EPYC 9755, Intel Xeon).", "r²SCAN relaxation of a reaction's end in our DFT code, 15 runs (289 to 291 atoms): 185 to 697 s each on 16 vCPUs (AMD EPYC, AMD EPYC 9755, Intel Xeon, Intel Xeon 6975P-C).", "search of the reaction's routes with the learned potential PET-MAD (291 atoms): 1,015 s on 16 vCPUs (AMD EPYC).", "r²SCAN elastic band in our DFT code, 3 runs (291 atoms): 3,832 to 5,020 s each on 32 vCPUs (AMD EPYC 9755, Intel Xeon).", "r²SCAN single point with a search for lower states in our DFT code, 4 runs (289 to 291 atoms): 23 to 37 s each on one H100.", "HSE06 relaxation in our DFT code (289 atoms): 642 s on 32 vCPUs (AMD EPYC).", "HSE06 single point with a search for lower states in our DFT code (289 atoms): 87 s on one H200.", "HSE06 relaxation of a reaction's end in our DFT code, 3 runs (289 to 291 atoms): 24 to 26 s each on one H100.", "HSE06 elastic band in our DFT code (291 atoms): 279 s on one H100.", "HSE06 single point with a search for lower states in our DFT code, 4 runs (289 to 291 atoms): 83 to 94 s each on one H100.", "HISS single point with a search for lower states in our DFT code, 5 runs (289 to 291 atoms): 100 to 110 s each on one H100.", "RPBE single point with a search for lower states in our DFT code, 4 runs (289 to 291 atoms): 15 to 17 s each on one H100.", "RPBE single point with a search for lower states in our DFT code (289 atoms): 91 s on 32 vCPUs (AMD EPYC).", "r²SCAN+rVV10 single point with a search for lower states in our DFT code, 4 runs (289 to 291 atoms): 16 to 30 s each on one H100.", "r²SCAN+rVV10 single point with a search for lower states in our DFT code (289 atoms): 119 s on 32 vCPUs (AMD EPYC).", "r²SCAN displacements of hydrogen in our DFT code, 3 runs (291 atoms): 710 to 1,300 s each on 16 vCPUs (Intel Xeon)."]}